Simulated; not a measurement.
{"conductor": "Mo (bcc)", "boundary": "Σ3 (111)[1-10] symmetric tilt boundary", "disorientation_deg": 60.0, "guest": "Cl", "series": ["The resistance that guests add to the Σ3 (111)[1-10] symmetric tilt boundary of Mo (bcc)", "The resistance that Cl adds to conductors' grain boundaries"], "method": "Landauer transmission at zero bias between two semi-infinite perfect crystals, from plane-wave PAW DFT in our DFT code, in r²SCAN, PBEsol and LAK (the meta-GGA of Lebeda, Aschebrock and Kümmel), all on one structure. The junction's potential comes from a slab of 53 atoms, with about 15 Å or more of each crystal, k-points that span 38 Å or more, a Gaussian smearing of 0.1 eV and no search for lower electronic states. Each crystal's potential comes from a bulk run of its own. The plane waves fade out smoothly around 450 eV in r²SCAN, 390 eV in PBEsol and 570 eV in LAK. The conductance per area, G, is averaged over the electrons' energies at 300 K, with the atoms at rest, and is summed over 1,272 inequivalent k-points in r²SCAN, which the program refined. With G₁ and G₂ the perfect crystals' ballistic conductances, the specific resistance is 1/G − (1/G₁ + 1/G₂)/2, a formula that takes the arriving electrons' directions to be randomised. 1 fΩ m² is 10⁻¹⁵ Ω m². Those sizes and methods are of the cell with 5.82 guests per nm². The clean boundary has the same cutoffs, in its own repeat.", "structure_found_by": "The clean boundary is flat, ordered and at 0 K. 2,861 trials on interatomic potentials, ranked by the learned potential PET-MAD, proposed its forms. r²SCAN relaxed the best in a periodic bicrystal, whose boundaries are about 14 Å apart, and this is the lowest that ended soundly, or the simplest that ties with it. It was then set between two perfect crystals at r²SCAN's lattice, which were held at the offset of that bicrystal's grains, and r²SCAN relaxed the 19 Å between them again, in a slab with about 7 Å or more of each. At 1.45 guests per nm², a learned potential proposed the guest's sites, r²SCAN relaxed 10 of them, and the lowest sound one was taken. Each denser cell starts from that site in a smaller repeat, with no new search, so it needn't be the lowest form at its coverage, and whether it would form wasn't calculated. Every cell was relaxed as a bicrystal with guests at one of its two boundaries, whose grains could part and slide, and then between perfect crystals as the clean one was. The guests are an ordered array, and not a random one. The dilute guest had no moment over 0.1 μB, so no cell has spin.", "tests": "On 15 ordered grain boundaries in 11 conductors, 25 Å of each crystal in the slab changed the resistance by at most 0.5%. Relaxing a region about 10 Å thicker around each of those boundaries changed its resistance by at most 2%. As a second code, SIESTA with TBtrans repeated 200 of our smaller ordered boundaries in PBEsol, on the same structures and by the same formula. Of those, 95 had a guest, and 183 were drawn at random. It gave no result on 2 more. Our DFT code's whole resistance differed from SIESTA's by a median 1.3%, and by at most 20%. In seven null tests, in which the guest was the host's own atom in a shaken supercell, the resistance came within 1.5% of the clean boundary's, and our margin for a real change is twice that. Without the refined run, what the guests add in the main method moved by a median 0.2% of the clean boundary's resistance, and by at most 3%, in 51 cells of 19 cases. A null test at copper's coherent twin was then 3.6% off, so without that run the margin is 7% at a boundary that reflects under a tenth.", "lab_check": "We found no usable measurement of what a known amount of an impurity adds to a boundary's resistance. On elemental metals' clean boundaries this method missed its lab check, as in earlier studies, since real polycrystals resisted up to several times as much.", "the_dilute_site": {"about": "In r²SCAN, PBEsol and RPBE, on r²SCAN's structures, scaled to each method's lattice, at a fixed length and at 0 K. A negative energy favours the boundary over the guest's lowest site in the bulk. In 20 tests, twice the area moved such an energy by about 0.04 eV on average (3 to 6% of the mean size), and by 0.2 eV at most. The lab check above isn't of these energies.", "sort": "in place of Mo", "distance_from_the_boundary's_plane_A": 1.25, "segregation_energy_eV": {"r²SCAN": -1.93, "PBEsol": -1.72, "RPBE": -1.62}}, "by_coverage": [{"guests_per_nm2": 1.45, "guests'_spacing_along_their_rows_and_between_those_A": [8.9, 7.7], "doubts": ["Some of these results are doubtful; see the notes after them."], "results": {"r²SCAN": {"specific_resistance_fOhm_m2": 0.873, "conductance_per_fOhm_m2": 0.5889, "perfect_crystal's_ballistic_conductance_per_fOhm_m2": 1.21, "percent_of_channels_reflected": 51.4, "program's_estimate_of_the_k_sum's_error_in_the_conductance_percent": 0.8}, "PBEsol": {"specific_resistance_fOhm_m2": 0.841, "conductance_per_fOhm_m2": 0.61, "perfect_crystal's_ballistic_conductance_per_fOhm_m2": 1.25, "percent_of_channels_reflected": 51.3, "program's_estimate_of_the_k_sum's_error_in_the_conductance_percent": 0.7}, "LAK": {"specific_resistance_fOhm_m2": 0.915, "conductance_per_fOhm_m2": 0.5629, "perfect_crystal's_ballistic_conductance_per_fOhm_m2": 1.16, "percent_of_channels_reflected": 51.5, "program's_estimate_of_the_k_sum's_error_in_the_conductance_percent": 0.8}}, "clean_boundary's_specific_resistance_fOhm_m2": {"r²SCAN": 0.787, "PBEsol": 0.773, "LAK": 0.807}, "added_resistance_fOhm_m2": {"r²SCAN": 0.086, "PBEsol": 0.068, "LAK": 0.108}, "added_as_percent_of_the_clean": {"r²SCAN": 11, "PBEsol": 9, "LAK": 13}, "agreement": "All 3 methods with a value have it raise the resistance, by 9% to 13%.", "in_r²SCAN": {"guest's_neighbours_within_1.25_times_its_shortest_bonds_A": {"Mo": [2.34, 2.38, 2.38, 2.45, 2.55, 2.66]}, "widening_over_the_clean_boundary_A": -0.09, "grains'_slide_from_the_start_A": 0.21, "largest_change_in_a_distance_under_3.5_A_from_the_start_A": 0.2, "guest's_Bader_charge_e": -0.94}, "notes_on_the_results": {"doubts": ["In r²SCAN and PBEsol and LAK this cell or the clean one lacks the second, refined self-consistent run, so their difference is less sure."]}}, {"guests_per_nm2": 2.91, "guests'_spacing_along_their_rows_and_between_those_A": [4.5, 7.7], "doubts": ["Some of these results are doubtful; see the notes after them."], "results": {"r²SCAN": {"specific_resistance_fOhm_m2": 0.996, "conductance_per_fOhm_m2": 0.5487, "perfect_crystal's_ballistic_conductance_per_fOhm_m2": 1.21, "percent_of_channels_reflected": 54.6, "program's_estimate_of_the_k_sum's_error_in_the_conductance_percent": 0.9}, "PBEsol": {"specific_resistance_fOhm_m2": 0.942, "conductance_per_fOhm_m2": 0.5742, "perfect_crystal's_ballistic_conductance_per_fOhm_m2": 1.25, "percent_of_channels_reflected": 54.1, "program's_estimate_of_the_k_sum's_error_in_the_conductance_percent": 0.8}, "LAK": {"specific_resistance_fOhm_m2": 1.06, "conductance_per_fOhm_m2": 0.522, "perfect_crystal's_ballistic_conductance_per_fOhm_m2": 1.16, "percent_of_channels_reflected": 55.1, "program's_estimate_of_the_k_sum's_error_in_the_conductance_percent": 0.9}}, "clean_boundary's_specific_resistance_fOhm_m2": {"r²SCAN": 0.787, "PBEsol": 0.773, "LAK": 0.807}, "added_resistance_fOhm_m2": {"r²SCAN": 0.209, "PBEsol": 0.17, "LAK": 0.248}, "added_as_percent_of_the_clean": {"r²SCAN": 27, "PBEsol": 22, "LAK": 31}, "agreement": "All 3 methods with a value have it raise the resistance, by 22% to 31%.", "in_r²SCAN": {"guest's_neighbours_within_1.25_times_its_shortest_bonds_A": {"Mo": [2.35, 2.36, 2.41, 2.42, 2.63, 2.69, 2.69]}, "widening_over_the_clean_boundary_A": -0.17, "grains'_slide_from_the_start_A": 0.59, "largest_change_in_a_distance_under_3.5_A_from_the_start_A": 0.62, "guest's_Bader_charge_e": -0.94}, "notes_on_the_results": {"doubts": ["From its start at the searched site the grains slid by 0.6 Å, and neighbours' distances changed by up to 0.6 Å. So the boundary has changed its form, and the added resistance includes that.", "In r²SCAN and PBEsol and LAK this cell or the clean one lacks the second, refined self-consistent run, so their difference is less sure."]}}, {"guests_per_nm2": 5.82, "guests'_spacing_along_their_rows_and_between_those_A": [4.5, 3.9], "doubts": ["Some of these results are doubtful; see the notes after them."], "results": {"r²SCAN": {"specific_resistance_fOhm_m2": 1.31, "conductance_per_fOhm_m2": 0.4678, "perfect_crystal's_ballistic_conductance_per_fOhm_m2": 1.21, "percent_of_channels_reflected": 61.4, "program's_estimate_of_the_k_sum's_error_in_the_conductance_percent": 0.8}, "PBEsol": {"specific_resistance_fOhm_m2": 1.26, "conductance_per_fOhm_m2": 0.4863, "perfect_crystal's_ballistic_conductance_per_fOhm_m2": 1.25, "percent_of_channels_reflected": 61.0, "program's_estimate_of_the_k_sum's_error_in_the_conductance_percent": 0.8}, "LAK": {"specific_resistance_fOhm_m2": 1.39, "conductance_per_fOhm_m2": 0.445, "perfect_crystal's_ballistic_conductance_per_fOhm_m2": 1.16, "percent_of_channels_reflected": 61.7, "program's_estimate_of_the_k_sum's_error_in_the_conductance_percent": 0.8}}, "clean_boundary's_specific_resistance_fOhm_m2": {"r²SCAN": 0.787, "PBEsol": 0.773, "LAK": 0.807}, "added_resistance_fOhm_m2": {"r²SCAN": 0.525, "PBEsol": 0.483, "LAK": 0.579}, "added_as_percent_of_the_clean": {"r²SCAN": 67, "PBEsol": 63, "LAK": 72}, "agreement": "All 3 methods with a value have it raise the resistance, by 63% to 72%.", "in_r²SCAN": {"guest's_neighbours_within_1.25_times_its_shortest_bonds_A": {"Mo": [2.43, 2.43, 2.44, 2.44, 2.47, 2.47]}, "widening_over_the_clean_boundary_A": -0.06, "grains'_slide_from_the_start_A": 1.32, "largest_change_in_a_distance_under_3.5_A_from_the_start_A": 1.14, "guest's_Bader_charge_e": -0.92}, "notes_on_the_results": {"doubts": ["From its start at the searched site the grains slid by 1.3 Å, and neighbours' distances changed by up to 1.1 Å. So the boundary has changed its form, and the added resistance includes that.", "In r²SCAN and PBEsol and LAK this cell or the clean one lacks the second, refined self-consistent run, so their difference is less sure.", "In the transmission's longer slab r²SCAN leaves a force of 0.10 eV/Å on a relaxed atom."]}}], "the_boundary": {"about": "In r²SCAN, for the clean boundary in the periodic bicrystal. A bond joins atoms within 3.8 Å. An atom is disturbed if its neighbours lie, as a root mean square, over a tenth of the shortest bond from their places in either grain.", "lattice_constants_A": [3.151, 3.151, 3.151], "energy_J_m2": 2.026, "excess_volume_A3_per_A2": 0.26, "repeat's_area_A2": 17.2, "the_boundary's_plane_is": "no mirror or glide plane", "disturbed_atoms_per_nm2": 29.1, "net_bonds_missing_per_nm2": 23.3, "shortest_distances_A": {"bicrystal": {"Mo–Mo": 2.44}, "bulk": {"Mo–Mo": 2.73}}}, "structure_at_5.82_guests_per_nm2": {"guest's_place_among_the_atoms_between_counted_from_0": 9, "repeat_in_the_plane_A": [[4.4559, 0.0, 0.0], [2.2279, 3.8589, 0.0]], "lower_crystal": {"fills_the_heights_below_A": 4.232, "vectors_A": [[2.2279, -3.8589, 0.0], [4.4559, 0.0, 0.0], [2.2279, -1.2863, 0.9096]], "atoms_A": [["Mo", 0.957, 0.502, 6.506]]}, "atoms_between_A": [["Mo", 5.411, 3.072, 4.684], ["Mo", 3.183, 1.791, 5.596], ["Mo", 0.956, 0.5, 6.506], ["Mo", 5.412, 3.08, 7.423], ["Mo", 3.178, 1.783, 8.319], ["Mo", 0.95, 0.511, 9.249], ["Mo", 5.413, 3.06, 10.108], ["Mo", 3.194, 1.836, 11.02], ["Mo", 0.916, 0.384, 11.941], ["Cl", 3.159, 0.39, 12.971], ["Mo", 4.246, 2.318, 14.006], ["Mo", 2.185, 3.566, 14.932], ["Mo", 2.128, 1.017, 15.831], ["Mo", 4.371, 2.287, 16.693], ["Mo", 2.132, 3.578, 17.627], ["Mo", 2.142, 1.006, 18.514], ["Mo", 4.364, 2.295, 19.432], ["Mo", 2.139, 3.577, 20.35], ["Mo", 2.134, 1.008, 21.267], ["Mo", 4.365, 2.294, 22.169], ["Mo", 2.135, 3.58, 23.071]], "upper_crystal": {"fills_the_heights_above_A": 23.529, "vectors_A": [[-2.2279, 3.8589, 0.0], [-4.4559, 0.0, 0.0], [-2.2279, 1.2863, 0.9096]], "atoms_A": [["Mo", 6.592, 3.579, 20.345]]}}, "run_times": ["r²SCAN relaxation between two leads, in our DFT code, 2 runs (37 atoms): 53 to 126 s each on 16 vCPUs (AMD EPYC).", "r²SCAN relaxation of a bicrystal and its third vector, in our DFT code, 2 runs (120 atoms): 15 s each on one H200.", "r²SCAN relaxation between two leads, in our DFT code, 2 runs (74 to 148 atoms): 12 to 20 s each on one H200.", "r²SCAN transmission in our DFT code, 2 runs (106 to 212 atoms): 4,069 to 4,408 s each on 32 vCPUs (AMD EPYC, Intel Xeon).", "PBEsol transmission in our DFT code, 2 runs (106 to 212 atoms): 6,416 to 6,777 s each on 32 vCPUs (Intel Xeon).", "LAK transmission in our DFT code (212 atoms): 435 s on one H100.", "r²SCAN transmission in our DFT code, 2 runs (53 atoms): 721 to 942 s each on 16 vCPUs (AMD EPYC).", "PBEsol transmission in our DFT code, 2 runs (53 atoms): 551 to 1,040 s each on 16 vCPUs (AMD EPYC, Intel Xeon).", "LAK transmission in our DFT code, 2 runs (53 atoms): 694 to 1,828 s each on 16 vCPUs (AMD EPYC).", "r²SCAN relaxation of a bicrystal and its third vector, in our DFT code, 4 runs (30 to 60 atoms): 35 to 375 s each on 16 vCPUs (AMD EPYC).", "LAK transmission in our DFT code (106 atoms): 1,380 s on 32 vCPUs (AMD EPYC)."]}